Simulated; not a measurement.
{"formula": "RhZn5", "space_group": "Immm", "property": "surface energy and work function", "of": {"face": "(0 1 1)", "terminations": ["Zn, with Rh at 0.36 Å beneath it as cut", "Zn, with Zn at 0.37 Å and Zn at 0.73 Å beneath it as cut"]}, "method": {"name": "r²SCAN on a slab", "program": "dft", "known_error": "In our r²SCAN tests, work functions were 0.2 eV too low on average and up to 0.7 (37 faces of 16 crystals), and five elements' mean surface energies within 21% of measurement; compounds' are untested."}, "notes": ["The surface stress is rough: in our test on one face of a metal, it went from 0.8 to 1.9 N/m with the mesh and the thickness.", "The cut breaks 31.5 Zn–Zn (2.44 to 2.80 Å) and 21.0 Rh–Zn (2.62 to 2.80 Å) bonds per nm², for the two new faces together.", "The slab's two sides differ, so its energy and stress are their means, and any pair of numbers is in the order of the terminations.", "The slab is bare and stoichiometric. A learned potential (PET-OMat) chose its cut and starting positions, from which r²SCAN relaxed it, with its middle held. A reconstruction may have been missed, and no other thickness was tried."], "values": {"mean_surface_energy_J_per_m2": 1.28, "work_function_eV": [4.53, 4.33], "mean_tensile_surface_stress_averaged_over_directions_N_per_m": 2.9, "outer_atoms_move_out_from_slab_middle_A": [{"Zn": 0.05}, {"Zn": -0.09}]}, "structure": {"cell": {"a": 4.205, "b": 5.232, "c": 7.395}, "sites": [["Rh", "2a", 0, 0, 0], ["Zn", "2d", 0.5, 0, 0.5], ["Zn", "8l", 0, 0.2507, 0.3351]], "relaxed_in": "r²SCAN", "starting_structure": "a calculated one from the Alexandria database", "slab": {"atoms": 24, "thickness_A": 17.1, "surface_cell": {"a": 4.21, "b": 4.99, "gamma": 65.1}}}, "ground_state": {"method": "r²SCAN", "program": "dft", "energy_above_hull_meV_per_atom": 30, "magnetic_order": "none"}, "notes_on_the_results": {"notes": ["Another cut of this face gives 1.16 J/m², as the mean of its two sides.", "Another cut of this face gives 1.14 J/m²."]}, "run_times": {"this_property": ["The learned potential PET-OMat, first guess at the structure, which DFT may not use (6 atoms): 13 s on 4 vCPUs (AMD EPYC).", "The learned potential PET-OMat, screening and relaxations of candidate slabs, 3 runs (at most 112 atoms): from 64 s (1 face) to 5.9 min (12 faces) on 16 vCPUs, summing to 8.8 min.", "r²SCAN relaxation in a fixed cell, 5 runs (cell with vacuum): from 29 s (24 atoms, 81 k-points, 6 steps) to 2.4 min (48 atoms, 36 k-points, 4 steps) on 16 vCPUs, summing to 6.4 min.", "r²SCAN single point, 10 runs: from 16 s (24 atoms, 143 k-points, cell with vacuum) to 2.7 min (48 atoms, 77 k-points, cell with vacuum) on 16 vCPUs, summing to 11 min.", "Together these used 7.0 vCPU-hours.", "These runs were for 5 cuts of its faces together."]}}